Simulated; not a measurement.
{"material": "amorphous Ge₀.₉Ga₀.₁O₁.₉₅ on monolayer WSe₂", "family": "amorphous insulators on monolayer channels", "design": {"channel": "WSe2", "host": "Ge", "guest": "Ga", "share": 0.1, "nitrogen": 0}, "what": "band alignment of amorphous Ge₀.₉Ga₀.₁O₁.₉₅ and monolayer WSe₂, as the mean of 16 stacks", "method": "A stack is periodic, with one perfect trigonal prismatic sheet of 12 formula units between the two faces of a film of the insulator. The film was melted and quenched alone by the learned potential PET-MAD, with every mass set to 25 u, and four hydrogens on each face, which extra anions balance (two H₂O in an oxide). Restraints kept it within 21 Å, the anions apart, and each hydrogen on an anion near its face. That potential, with D3's dispersion, laid the sheet on the film and set the stack's height. Then r²SCAN+rVV10 relaxed its atoms for up to about eight steps at Γ, and r²SCAN at one other k-point lined up the sheet and the film's middle by the potentials at their atoms. The insulator's edges are medians over 6 cells of the glass alone, which PET-MAD quenched and r²SCAN relaxed. They are from PBE0 with 1/ε∞ of exact exchange, in one snapshot of PET-MAD's zero-point and 300 K vibrations. The sheet is cut from the 2H crystal, as r²SCAN+rVV10 relaxes that. Its edges are the free sheet's in HSE06, each moved as spin–orbit coupling moves r²SCAN's. The code is our DFT code, but for the crystal, the spin–orbit shifts and the glass's ε∞, which are VASP's. The optical permittivity is from r²SCAN in VASP.", "check_against_measurements": {"summary": "This method failed its check, against 20 barriers for holes by photoemission on MoS₂ and WS₂ of one or more layers. A change of insulator was 1.31 eV off (root mean square), where 0.5 was allowed and predicting no change gives 1.28. The values were 1.0 eV off, and the worst, one each of TiO₂ and ZnO, 2.5 eV. Three changes of channel on silica were 0.95 eV off, against 0.57. Six conduction edges by internal photoemission were from 0.4 eV too low to 1.4 eV too high. These figures are from before hydrogen was tethered to the anions in the melt. The channel's gap, which the barrier for electrons subtracts, is unchecked, as are the density, the permittivity and the bonds.", "properties": {}}, "caveats": ["The barriers rest on the dipoles of the film's faces, which the potential and the assumed amount of hydrogen set, and the standard errors leave that out. The potential feels no long-range field, and nothing keeps a film unpolarised. So a stack's barriers are for the film's middle, between faces whose own can differ by 2 eV. An insulator that is grown on a sheet may meet it quite differently, and its screening of the sheet's gap isn't included.", "A stack has a gap if r²SCAN gives it over 0.3 eV at its one k-point. The others are averaged in, and the mean is unsound if they are the majority.", "By our own rule, a cell is partly crystallised if its cations' strongest Bragg peak is over half a perfect crystal's. Glassy ones have 0.15 to 0.4 of it, and some lie between.", "The hybrid's gaps of these glasses can miss those of real films by about 2 eV either way. Silica's is 9.9 eV against a measured 8.9 (Afanas'ev and Stesmans, 2000).", "The quick quench leaves defects in some films, such as molecules of water, or silicon with under four anions."], "percent_of_stacks_with_a_gap": 93.75, "channel_gap_ev": 1.763, "values": {"electron_barrier_ev": -0.31, "hole_barrier_ev": 5.174, "insulator_gap_ev": 6.626, "density_g_cm3": 3.535, "optical_permittivity": 2.541}, "standard_errors_of_sampling": {"electron_barrier_ev": 0.142, "hole_barrier_ev": 0.154, "insulator_gap_ev": 0.106, "density_g_cm3": 0.039, "optical_permittivity": 0.021}, "standard_deviation_between_stacks_ev": 0.545, "with_the_glass_edges_from": {"r2scan": {"electron_barrier_ev": -1.33, "hole_barrier_ev": 3.174}, "hse06": {"electron_barrier_ev": -0.969, "hole_barrier_ev": 4.006}, "dielectric_dependent_pbe0_at_rest": {"electron_barrier_ev": -0.062, "hole_barrier_ev": 5.42}}, "partly_crystallised_but_counted_with_the_rest": {"stacks": "0 of 16", "cells_of_the_glass": "0 of 6"}, "estimate_for_four_sheets": {"how": "No such stack was calculated. Four free sheets' edges are placed by the potentials at their outermost sheet's atoms, in the monolayer's line-up. They are from a 6×6 k-mesh, which can widen the gap by about 0.1 eV.", "electron_barrier_ev": -0.194, "hole_barrier_ev": 5.231, "channel_gap_ev": 1.59}, "definitions": "The barrier for holes is the channel's valence edge less the insulator's, and that for electrons is the insulator's conduction edge less the channel's. By our own rule, the glass's valence edge passes over one filled level for every 20 anions, which in oxides usually puts it 0.2 to 0.7 eV under the highest, and with nitrogen can put it further. Its conduction edge passes over up to as many empty levels that are spread over fewer than ten atoms.", "run_times": ["r²SCAN and HSE06 on the channel in our DFT code, 2 runs (3 to 12 atoms): 24 to 45 s each on 16 vCPUs (AMD EPYC, Intel Xeon).", "melt, quench and vibrations of the glass with PET-MAD, 6 runs (115 atoms): 2,161 to 2,364 s each on 4 vCPUs (AMD EPYC).", "r²SCAN relaxation of the glass in our DFT code, 6 runs (115 atoms): 174 to 769 s each on 16 vCPUs (AMD EPYC, Intel Xeon).", "levels of the glass in our DFT code, once with HSE06 and twice with dielectric-dependent PBE0, 6 runs (115 atoms): 509 to 985 s each on 16 vCPUs (AMD EPYC, Intel Xeon).", "melt and quench of the film with PET-MAD, 16 runs (142 atoms): 1,406 to 2,376 s each on 4 vCPUs (AMD EPYC, Intel Xeon).", "relaxation of the sheet on the film with PET-MAD and D3, 16 runs (178 atoms): 425 to 786 s each on 4 vCPUs (AMD EPYC).", "r²SCAN+rVV10 relaxation of the stack in our DFT code, 16 runs (178 atoms): 83 to 462 s each on 16 vCPUs (AMD EPYC, Intel Xeon)."]}